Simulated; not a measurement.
{"formula": "Ba2PtGa", "space_group": "P2_1/m", "property": "orbital make-up of the electronic states", "method": {"name": "r²SCAN, with Löwdin's projections of the states", "program": "our DFT code", "known_error": "In our tests on 61 crystals, our DFT code and VASP agreed within 0.05 eV on a centre and 1 point on a share nine times in ten, but another choice of orbitals often changes a share by 10 to 60% of itself, and typically moves a centre by 0.1 eV, or by 0.3 for an early metal's d and 0.7 for a metal's p."}, "notes": ["Our DFT code projects the states on free atoms' orbitals, made orthogonal by Löwdin's method, and our own script averages over energy, so counts and shares are approximate.", "A shell's centre is the mean energy of the middle 80% of its filled states, over all its element's atoms, and its marks are the means around their 10% and 90% points. Its count includes its share of the bonds, so a formally empty shell has one too.", "Energies are from the Fermi level, and states are counted down to −12 eV, or −17 for Ba 5p, Ga 4s and Ga 4p. A shell may have gaps between its marks, so its centre is a mean and needn't be a level. Weight in a distant band can pull a mark far out, and the centre too.", "Densities of states are of both spins, and are converged to about 5%, except beside narrow peaks and in dips. Those at the Fermi level are averaged over about 0.1 eV, so beside a steep edge they take in its tail.", "The rest of the states lies in shells that aren't named, such as most elements' outer s, or in no orbital, as between the atoms. Most metals' empty p shells aren't projected on, so their neighbours' counts and shares take in part of that weight.", "The empty d shell of Ba is projected on for the shares, and not for the counts.", "The d shell of Ba is wide enough to take in part of the neighbours' states, so its weight at the Fermi level can be too high.", "These states are calculated without spin–orbit coupling, which would split Ba 5p and Pt 5d."], "caution": "The crystal's structure or ground state is in some doubt; see the notes after the results.", "structure": {"cell": {"a": 6.227, "b": 4.59, "c": 9.363, "beta": 102.93}, "sites": [["Ba", "2e", 0.2171, 0.25, 0.4388], ["Ba", "2e", 0.7242, 0.25, 0.9184], ["Pt", "2e", 0.179, 0.25, 0.7803], ["Ga", "2e", 0.6842, 0.25, 0.2698]], "relaxed_in": "r²SCAN", "starting_structure": "a calculated one from the Alexandria database"}, "values": {"filled_shells": {"Ba 5p": {"electrons_per_atom": 6.0, "centre_eV": -14.17, "lower_mark_eV": -14.5, "upper_mark_eV": -13.9}, "Pt 5d": {"electrons_per_atom": 9.3, "centre_eV": -2.98, "lower_mark_eV": -3.6, "upper_mark_eV": -2.2}, "Ga 4s": {"electrons_per_atom": 1.6, "centre_eV": -6.07, "lower_mark_eV": -7.1, "upper_mark_eV": -1.9}, "Ga 4p": {"electrons_per_atom": 2.9, "centre_eV": -1.79, "lower_mark_eV": -5.8, "upper_mark_eV": -0.2}}, "states_at_the_fermi_level_per_eV_per_atom": 0.84, "mean_states_per_eV_per_atom_in_ranges_from_the_fermi_level": {"−1.5 to 0 eV": 0.5, "−0.3 to 0 eV": 0.7, "0 to 0.3 eV": 0.8, "0 to 1.5 eV": 0.93}, "shares_at_the_fermi_level_percent": {"Ba 5d": 47, "Ga 4p": 31, "Pt 5d": 9, "Ga 4s": 1, "the rest": 12}, "states_at_the_fermi_level_per_eV_per_atom_of_its_element": {"Ba 5d": 0.79, "Pt 5d": 0.3, "Ga 4s": 0.037, "Ga 4p": 1.04}}, "ground_state": {"method": "r²SCAN", "program": "our DFT code", "energy_above_hull_meV_per_atom": 50, "magnetic_order": "none"}, "notes_on_the_results": {"notes": ["Within 1.5 eV of the Fermi level the density of states, per eV and atom and averaged over about 0.1 eV, is highest (1.39) at +1.40 eV. Within 1.5 eV of the Fermi level it is lowest (0.066) at the lower end of that range.", "The remaining notes are on the crystal's structure and ground state.", "Another structure of this formula, one from Alexandria in space group R3m, lies 25 meV per atom below the crystal."]}, "run_times": {"this_property": ["Our DFT code, r²SCAN single point with density of states, 2 runs (8 atoms, 192 k-points, 1,232-point k-mesh for the density of states): 42 to 57 s each on 16 vCPUs (AMD EPYC).", "Of these, the runs added for the analysis of the shells (methods run: r²SCAN) used 11 vCPU-minutes.", "Of these, the runs added for the analysis of the Fermi level (methods run: r²SCAN) used 15 vCPU-minutes.", "A calculation may also rest on runs that weren't added for it."]}}